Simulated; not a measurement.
{"reaction": "P(NHtBu)3 → P(NH2)(NHtBu)2 + Me2C=CH2", "what": "Loss of an alkene from NHtBu in tris(tert-butylamino)phosphine, in the gas", "ligands": {"NHtBu": "tert-butylamido", "NH2": "amido"}, "about": "Each species is calculated as one uncharged molecule in vacuum, in its lowest form found, whatever its form in a real solid, liquid or vapour. Molecules are chosen to fill series, and some have never been made.", "series": ["Loss of an alkene from NHtBu in M(NHtBu)3, in the gas", "Loss of an alkene from X in PX3, in the gas"], "method": {"program": "The DFT code, in Gaussian basis sets, with all electrons and scalar relativity (X2C).", "structures": "Shapes, conformers and spins were searched with the learned potential OrbMol-v2. The lowest few of each spin were then relaxed in PBE0-D3(BJ), which also gave the harmonic vibrations. That used x2c-TZVPPall on C and H, and the energies' basis on other atoms.", "energies": "Single points on those structures, each with a search for lower electronic states, in x2c-TZVPPall (quadruple zeta from K on) with added diffuse functions, and with no counterpoise correction. Open shells are unrestricted, and so is a singlet where that lowers it. Each species has the spin that is lowest in ωB97M-V, which is the main method. ωB97M(2) is a double hybrid.", "CCSD(T)": "On restricted Hartree–Fock orbitals, in x2c-TZVPPall, plus MP2's change on going to x2c-QZVPPall with added diffuse functions. Hf to Hg instead have cc-pwCVTZ-PP and cc-pwCVQZ-PP, with core potentials. The valence is correlated, with any shells just under it, and the rest is frozen. It isn't extrapolated to a complete basis.", "thermal_terms": "An ideal gas at 1 bar, of rigid rotors with PBE0-D3(BJ)'s unscaled harmonic vibrations. The entropy of modes under about 100 cm⁻¹ is damped by Grimme's formula. Only one conformer counts, so entropies and free energies of floppy molecules are rough. All the methods share these terms, and the spin–orbit shift.", "charges_and_bond_orders": "Intrinsic charges and spin populations come from the DFT code's own form of intrinsic atomic orbitals, and bond orders are Wiberg–Mayer indices in similar orbitals.", "spin_orbit_coupling": "Only degenerate radicals' first-order lowering is counted, from their PBE0 orbitals, or for a free atom from the DFT code's built-in PBE atom."}, "check_against_measurements": "This kind of step is unchecked, as the check had no such case. On 16 measured enthalpies of reductive elimination (of H2, CH4, SiH4 or a halogen, mostly from groups 13 and 14), ωB97M-V is off by a mean of 11 kJ/mol (3.7%), and passes the marks that were set beforehand.", "check_of_the_search": "Of 139 random reactions that were searched again, with 2.5 times the effort and other random starts, 0 of 263 species and 2 of 32 saddles came out over 4 kJ/mol lower. The largest fall in a barrier was 41 kJ/mol (13%). The reaction enthalpies moved by a mean of 0.1 kJ/mol (0.04%). That leaves out 1 whose repeat hadn't ended.", "products_less_reactants": {"enthalpy_at_298_K_kJ_per_mol": {"ωB97M-V": 66.7, "PBE0-D3(BJ)": 70.8, "r²SCAN-D4": 62.9, "ωB97M(2)": 68.1, "CCSD(T)": 64.6}, "agreement": "The 5 values agree on its sign. They span 8 kJ/mol, or 12% of ωB97M-V's.", "its_parts_kJ_per_mol": {"ωB97M-V electronic energy": 74.8, "spin–orbit shift": 0.0, "PBE0-D3(BJ) zero-point energy": -10.2, "heating to 298 K": 2.1}, "PBE0-D3(BJ)_entropy_at_298_K_J_per_mol_K": 208, "ωB97M-V_Gibbs_energy_at_1_bar_kJ_per_mol": {"298 K": 5, "500 K": -39, "700 K": -83}, "D3(BJ)_dispersion's_part_of_PBE0's_value_kJ_per_mol": 23.6}, "barrier": {"path": "One step, in the reactant's spin, in which a hydrogen moves from the alkyl group's second carbon to the ligand's donor atom, whose bond to that group breaks. No other mechanism was searched, and one may be faster.", "search": "It's the lowest found in 48 tries with the learned potential OrbMol-v2, refined in PBE0-D3(BJ). Only the potential's own saddle, which lies close by, was followed downhill to both sides.", "check_against_measurements": "This kind of step is unchecked, as the check had no such case. A check on 9 measured activation energies (of β-hydride elimination from alkyls of B, Al and Ga, and of the decay of SiH4, Si2H6 and GeH4) missed its marks, as only 5 gave a saddle in PBE0. With ωB97M-V added for such saddles, 9 of the same cases give one, and ωB97M-V is off by a mean of 10 kJ/mol (6.3%), and most on Si2H6, whose saddle lies under its products. Its changes between like molecules are 83% off, and too few are clear for a verdict.", "from_the_separate_reactants_to_the_saddle_without_tunnelling": {"enthalpy_at_298_K_kJ_per_mol": {"ωB97M-V": 283.6, "PBE0-D3(BJ)": 275.6, "r²SCAN-D4": 272.6, "ωB97M(2)": 285.8, "CCSD(T)": 285.6}, "agreement": "The 5 values agree on its sign. They span 13 kJ/mol, or 5% of ωB97M-V's.", "its_parts_kJ_per_mol": {"ωB97M-V electronic energy": 298.7, "spin–orbit shift": 0.0, "PBE0-D3(BJ) zero-point energy": -14.4, "heating to 298 K": -0.8}, "PBE0-D3(BJ)_entropy_at_298_K_J_per_mol_K": 6, "ωB97M-V_Gibbs_energy_at_1_bar_kJ_per_mol": {"298 K": 282, "500 K": 281, "700 K": 280}, "D3(BJ)_dispersion's_part_of_PBE0's_value_kJ_per_mol": -2.7}, "saddle_in_PBE0-D3(BJ)": {"imaginary_wavenumber_cm⁻¹": 1055, "breaking": [{"bond": "C–H", "length_Å": 1.713, "order": 0.27}, {"bond": "N–C", "length_Å": 1.565, "order": 0.83}], "forming": [{"bond": "N–H", "length_Å": 1.141, "order": 0.58}], "moving_hydrogen's_intrinsic_charge_e": 0.28, "centre's_intrinsic_charge_e": 0.94, "atoms_Å": "P 0.000 0.000 0.000; C 1.228 -3.471 -1.786; C 0.175 -2.777 -0.942; C 0.385 -3.056 0.533; C -1.224 -2.965 -1.493; N 0.342 -1.252 -1.252; H 1.136 -4.550 -1.656; H 1.075 -3.252 -2.845; H 2.245 -3.180 -1.504; H -0.368 -2.557 1.142; H 1.373 -2.749 0.888; H 0.278 -4.129 0.698; H -1.966 -3.141 -0.707; H -1.283 -3.783 -2.213; H -0.565 -1.441 -1.917; H 1.224 -1.016 -1.701; C 1.364 3.374 -1.731; C 1.428 2.306 -0.649; C 1.286 2.956 0.726; C 2.763 1.571 -0.733; N 0.324 1.375 -0.894; H 1.467 2.929 -2.723; H 2.167 4.100 -1.598; H 0.413 3.911 -1.688; H 1.302 2.196 1.510; H 2.104 3.655 0.913; H 0.342 3.499 0.795; H 2.813 0.780 0.018; H 3.596 2.255 -0.556; H 2.893 1.122 -1.721; H -0.343 1.641 -1.603; C -2.306 1.531 1.461; C -2.600 0.142 0.911; C -4.002 0.106 0.318; C -2.490 -0.889 2.034; N -1.673 -0.150 -0.187; H -3.012 1.780 2.255; H -1.300 1.583 1.885; H -2.384 2.281 0.673; H -4.213 -0.876 -0.110; H -4.749 0.310 1.088; H -4.101 0.851 -0.473; H -3.201 -0.673 2.835; H -1.486 -0.885 2.462; H -2.698 -1.892 1.655; H -1.938 -0.969 -0.740"}}, "rates": {"method": "Transition-state theory for this one path, with no tunnelling or recrossing. It's capped where the step or its reverse would outrun the collisions of hard spheres 5 Å across. It's the forward rate alone, in the high-pressure limit, so a small molecule at a reactor's pressure can be far slower, and a surface far faster. The rates aren't checked against measurements, and an error of 10 kJ/mol changes one 8-fold at 300 °C. The methods share their entropies, whose error can be tenfold too, and isn't in the spread.", "200 °C": {"log10_of_the_rate_per_s": {"ωB97M-V": -18.0, "PBE0-D3(BJ)": -17.1, "r²SCAN-D4": -16.8, "ωB97M(2)": -18.2, "CCSD(T)": -18.2}, "spread_across_methods_in_powers_of_ten": 1.4, "in_ωB97M-V": {"set_by": "the saddle", "ΔH_kJ_per_mol": 283, "log10_of_the_prefactor_of_exp(−ΔH/RT)_per_s": 13.2}}, "300 °C": {"log10_of_the_rate_per_s": {"ωB97M-V": -12.5, "PBE0-D3(BJ)": -11.7, "r²SCAN-D4": -11.5, "ωB97M(2)": -12.7, "CCSD(T)": -12.6}, "spread_across_methods_in_powers_of_ten": 1.2, "in_ωB97M-V": {"set_by": "the saddle", "ΔH_kJ_per_mol": 283, "log10_of_the_prefactor_of_exp(−ΔH/RT)_per_s": 13.3}}, "400 °C": {"log10_of_the_rate_per_s": {"ωB97M-V": -8.6, "PBE0-D3(BJ)": -7.9, "r²SCAN-D4": -7.7, "ωB97M(2)": -8.7, "CCSD(T)": -8.7}, "spread_across_methods_in_powers_of_ten": 1.0, "in_ωB97M-V": {"set_by": "the saddle", "ΔH_kJ_per_mol": 282, "log10_of_the_prefactor_of_exp(−ΔH/RT)_per_s": 13.3}}}, "species": [{"species": "P(NHtBu)3", "name": "tris(tert-butylamino)phosphine", "formula": "C12H30N3P", "spin": "singlet", "starts_relaxed": {"by the learned potential": 48, "by DFT, until clearly higher": 2}, "in_PBE0-D3(BJ)": {"bonds_to_the_centre": [{"ligand": "NHtBu", "count": 3, "distances_Å": {"P–N": 1.715}, "bond_order": 0.9, "relaxed_force_constant_N_per_m": 281, "ligand's_intrinsic_charge_e": -0.3}], "angles_degrees": {"N–P–N": [98]}, "centre's_charge_e": {"intrinsic": 0.91, "Bader": 2.09}, "dipole_moment_D": 0.18, "highest_filled_level_eV": -5.26, "orbital_gap_eV": 5.02, "zero_point_energy_kJ_per_mol": 1095.1, "entropy_at_298_K_J_per_mol_K": 608, "strongest_harmonic_infrared_bands_[cm⁻¹,km/mol]": [[553, 149], [1258, 262], [3040, 145], [3125, 190], [3133, 155]], "atoms_Å": "P 0.000 0.000 0.000; C 2.042 -2.527 -0.662; C 0.549 -2.542 -0.998; C -0.224 -3.183 0.147; C 0.321 -3.338 -2.276; N 0.023 -1.195 -1.230; H 2.422 -3.540 -0.509; H 2.613 -2.067 -1.472; H 2.220 -1.953 0.249; H -1.291 -3.216 -0.081; H -0.089 -2.619 1.072; H 0.126 -4.202 0.321; H -0.741 -3.366 -2.525; H 0.683 -4.362 -2.163; H 0.857 -2.884 -3.115; H 0.337 -0.792 -2.102; C 1.579 3.223 -1.883; C 1.569 2.162 -0.790; C 1.614 2.837 0.581; C 2.781 1.252 -0.951; N 0.352 1.367 -0.973; H 1.557 2.756 -2.869; H 2.474 3.844 -1.809; H 0.708 3.877 -1.794; H 1.600 2.087 1.374; H 2.519 3.439 0.695; H 0.750 3.492 0.715; H 2.785 0.472 -0.187; H 3.704 1.826 -0.851; H 2.773 0.772 -1.931; H -0.476 1.933 -1.094; C -1.784 1.708 2.025; C -2.369 0.451 1.395; C -3.845 0.670 1.092; C -2.213 -0.726 2.361; N -1.698 0.206 0.116; H -2.289 1.933 2.967; H -0.721 1.580 2.236; H -1.900 2.562 1.355; H -4.280 -0.217 0.624; H -4.402 0.872 2.009; H -3.974 1.513 0.411; H -2.733 -0.534 3.303; H -1.158 -0.899 2.582; H -2.624 -1.638 1.924; H -2.174 -0.478 -0.457"}}, {"species": "P(NH2)(NHtBu)2", "name": "aminobis(tert-butylamino)phosphine", "formula": "C8H22N3P", "spin": "singlet", "starts_relaxed": {"by the learned potential": 40, "by DFT, until clearly higher": 2}, "in_PBE0-D3(BJ)": {"bonds_to_the_centre": [{"ligand": "NH2", "count": 1, "distances_Å": {"P–N": 1.739}, "bond_order": 0.87, "relaxed_force_constant_N_per_m": 335, "ligand's_intrinsic_charge_e": -0.32}, {"ligand": "NHtBu", "count": 2, "distances_Å": {"P–N": 1.689}, "bond_order": 0.94, "relaxed_force_constant_N_per_m": 372, "ligand's_intrinsic_charge_e": -0.3}], "angles_degrees": {"N–P–N": [93, 97, 108]}, "centre's_charge_e": {"intrinsic": 0.94, "Bader": 2.11}, "dipole_moment_D": 0.86, "highest_filled_level_eV": -5.91, "orbital_gap_eV": 5.67, "zero_point_energy_kJ_per_mol": 801.6, "entropy_at_298_K_J_per_mol_K": 527, "strongest_harmonic_infrared_bands_[cm⁻¹,km/mol]": [[604, 115], [719, 173], [1012, 147], [1259, 147], [3115, 116]], "atoms_Å": "P 0.000 0.000 0.000; N -0.646 -1.551 0.446; H -1.017 -2.040 -0.359; H -1.392 -1.446 1.122; C 1.333 1.128 -2.596; C 2.115 0.078 -1.818; C 2.745 -0.906 -2.796; C 3.213 0.756 -0.998; N 1.205 -0.687 -0.964; H 0.894 1.874 -1.931; H 0.523 0.664 -3.161; H 1.997 1.641 -3.293; H 1.976 -1.384 -3.405; H 3.291 -1.688 -2.260; H 3.451 -0.398 -3.456; H 3.905 1.302 -1.644; H 3.786 0.013 -0.437; H 2.781 1.453 -0.279; H 1.656 -1.490 -0.540; C 0.394 2.810 1.503; C 0.277 1.524 2.315; C -1.163 1.356 2.804; C 1.217 1.595 3.510; N 0.700 0.385 1.496; H -0.248 2.773 0.622; H 0.097 3.668 2.109; H 1.423 2.958 1.172; H -1.265 0.434 3.383; H -1.847 1.306 1.953; H -1.471 2.191 3.437; H 2.249 1.716 3.176; H 0.959 2.436 4.155; H 1.154 0.682 4.109; H 1.008 -0.407 2.047"}}, {"species": "Me2C=CH2", "name": "isobutene", "formula": "C4H8", "smiles": "C=C(C)C", "spin": "singlet"}], "run_times": ["search over shapes, conformers and spins, with the learned potential OrbMol-v2, 3 runs (12 to 46 atoms): 18 to 423 s each on 4 vCPUs (AMD EPYC, Intel Xeon).", "PBE0-D3(BJ) relaxations and vibrations, in the DFT code, 2 runs (34 to 46 atoms): 275 to 494 s each on 16 vCPUs (AMD EPYC).", "single points in four functionals, with PBE0's charges and bond orders, in the DFT code, 3 runs (34 to 46 atoms): 145 to 449 s each on 16 vCPUs (AMD EPYC).", "PBE0-D3(BJ) relaxations and vibrations, in the DFT code (12 atoms): 16 s on 4 vCPUs (AMD EPYC).", "single points in four functionals, with PBE0's charges and bond orders, in the DFT code (12 atoms): 53 s on 4 vCPUs (AMD EPYC).", "CCSD(T) in a triple-zeta basis, and MP2 in a quadruple-zeta one, in the DFT code, 3 runs (34 to 46 atoms): 71 to 174 s each on one H200.", "CCSD(T) in a triple-zeta basis, and MP2 in a quadruple-zeta one, in the DFT code (12 atoms): 16 s on 8 vCPUs (AMD EPYC).", "search for the saddle point, with the learned potential OrbMol-v2 (46 atoms): 2,362 s on 4 vCPUs (AMD EPYC).", "PBE0-D3(BJ) saddle search and vibrations, in the DFT code (46 atoms): 422 s on 16 vCPUs (AMD EPYC)."]}